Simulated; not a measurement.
{"formula": "ScMgAg3", "space_group": "Cmcm", "property": "electric field gradients and quadrupole couplings", "method": {"name": "r²SCAN", "program": "dft", "known_error": "In our tests on 74 crystals, 83 quadrupole couplings of various elements lay typically 10% from the measured ones, and within 25% four times in five, though small ones can be far off."}, "notes": ["The gradients are for atoms at rest. Vzz is the tensor's principal value of largest size. A coupling is the size of eQVzz/h, for the isotope's tabulated quadrupole moment Q (Stone, IAEA, INDC(NDS)-0833, 2021). A site's number counts its element's sites in the structure's order."], "caution": "Some of these results are doubtful; see the notes after them.", "structure": {"cell": {"a": 4.898, "b": 15.392, "c": 4.883}, "sites": [["Sc", "4c", 0, 0.1466, 0.25], ["Mg", "4c", 0, 0.3557, 0.25], ["Ag", "4c", 0, 0.5485, 0.25], ["Ag", "4c", 0, 0.7491, 0.25], ["Ag", "4c", 0, 0.9515, 0.25]], "relaxed_in": "r²SCAN", "starting_structure": "a calculated one from the Alexandria database"}, "values": {"sites": {"Sc": {"Vzz_1e21_V_per_m2": 0.56, "asymmetry": 0.35, "Vzz_axis": "along b (towards a neighbouring Ag)", "isotope": "45Sc", "quadrupole_coupling_size_MHz": 2.99, "highest_NQR_line_MHz": 0.632}, "Mg": {"Vzz_1e21_V_per_m2": 0.46, "asymmetry": 0.32, "isotope": "25Mg", "quadrupole_coupling_size_MHz": 2.21, "highest_NQR_line_MHz": 0.651}, "Ag1": {"Vzz_1e21_V_per_m2": 2.83, "asymmetry": 0.86}, "Ag2": {"Vzz_1e21_V_per_m2": -5.28, "asymmetry": 0.03}, "Ag3": {"Vzz_1e21_V_per_m2": 1.95, "asymmetry": 0.45}}}, "ground_state": {"method": "r²SCAN", "program": "dft", "energy_above_hull_meV_per_atom": 36, "magnetic_order": "none"}, "notes_on_the_results": {"notes": ["At Mg, Ag1, Ag2 and Ag3, a coarser mesh of k-points may change the gradient by up to a quarter, or by 0.04 × 10²¹ V/m² where it is small.", "Where the asymmetry is near 1, Vzz's sign and axis say little."]}, "run_times": {"this_property": ["r²SCAN single point with electric field gradients, 2 runs (10 atoms): 13 s (972 k-points) and 26 s (2,160 k-points) on 16 vCPUs (AMD EPYC)."]}}